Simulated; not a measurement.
{"formula": "MgSnP2O7", "space_group": "P-1", "property": "band gap under pressure", "method": {"name": "r²SCAN, from cells of slightly less and more volume with the shape and atoms relaxed, at 0 K", "program": "dft", "known_error": "In our tests of r²SCAN on nine mostly stiff crystals without moments, the gap's dE/d ln V was on average 1.0 eV from the measured one and its dE/dP 7 meV per GPa, though a soft crystal's error per GPa can be many times that."}, "notes": ["The slopes leave out spin–orbit coupling, which can change them.", "The remaining notes are on the crystal's structure and ground state.", "The gap in r²SCAN is typically 20 to 30% too narrow, by our tests."], "caution": "Some of these results are doubtful; see the notes after them.", "values": {"gap_slope_with_pressure_meV_per_GPa": null, "gap_slope_with_log_volume_eV": null, "least_direct_gap_slope_with_log_volume_eV": null, "hydrostatic_bulk_modulus_GPa": 50.8}, "structure": {"cell": {"a": 6.602, "b": 6.859, "c": 7.032, "alpha": 76.25, "beta": 64.01, "gamma": 82.27}, "sites": [["Mg", "2i", 0.1799, 0.1733, 0.3979], ["Sn", "2i", 0.383, 0.2878, 0.7761], ["P", "2i", 0.1521, 0.6463, 0.1912], ["P", "2i", 0.2842, 0.8139, 0.7167], ["O", "2i", 0.0876, 0.3315, 0.6399], ["O", "2i", 0.1106, 0.9188, 0.6328], ["O", "2i", 0.1333, 0.7136, 0.9604], ["O", "2i", 0.2467, 0.4332, 0.1937], ["O", "2i", 0.2978, 0.7959, 0.1969], ["O", "2i", 0.4148, 0.6494, 0.5914], ["O", "2i", 0.4548, 0.9454, 0.7155]], "relaxed_in": "r²SCAN", "starting_structure": "a calculated one from the Materials Project"}, "ground_state": {"method": "r²SCAN", "program": "dft", "energy_above_hull_meV_per_atom": 67, "band_gap_eV": 4.08, "band_gap_with_spin_orbit_eV": 4.04, "magnetic_order": "none"}, "notes_on_the_results": {"notes": ["With 2% less and more volume (steps of 0.02 in ln V), and the shape and atoms relaxed, the pressure changes by +1.11 and −0.92 GPa, which is a bulk modulus of 50.8 GPa. Each 1% of volume changes a by 0.33%, b by 0.56% and c by 0.29%, and the angles too.", "The r²SCAN gap changes by +45 meV when squeezed and by −62 meV when stretched. Those make no single slope. The squeezed side alone gives a dE/d ln V of −2.25 eV and the stretched side −3.08, and neither counts as a result.", "The least direct gap changes by +45 meV when squeezed and by −62 meV when stretched. Those make no single slope. The squeezed side alone gives a dE/d ln V of −2.25 eV and the stretched side −3.08, and neither counts as a result.", "The remaining notes are on the crystal's structure and ground state.", "Another structure of this formula, one from the Materials Project in space group P2_1/c, lies 30 meV per atom below the crystal."]}, "run_times": {"this_property": ["r²SCAN relaxation in a fixed cell, 11 runs (22 atoms, 150 k-points): from 20 s (5 steps) to 99 s (7 steps) on 16 vCPUs, summing to 9.9 min.", "r²SCAN single point with band energies, 3 runs (22 atoms): from 7 s (48 k-points, bands at 68 k-points) to 14 s (36 k-points, bands at 68 k-points) on 16 vCPUs, summing to 31 s.", "Together these used 2.8 vCPU-hours."]}}